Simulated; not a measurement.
{"conductor": "Nb (bcc)", "boundary": "Σ57 (558)[1-10] symmetric tilt boundary", "disorientation_deg": 61.1, "series": ["The resistance of grain boundaries in Nb (bcc): symmetric tilt about [1-10]", "The resistance of the Σ57 (558)[1-10] symmetric tilt boundary in cubic conductors"], "method": "Landauer transmission at zero bias between two semi-infinite perfect crystals, from plane-wave PAW DFT in our DFT code, in r²SCAN, PBEsol and LAK (the meta-GGA of Lebeda, Aschebrock and Kümmel), all on one structure. The junction's potential comes from a slab of 177 atoms, with about 15 Å or more of each crystal, k-points that span 38 Å or more, a Gaussian smearing of 0.1 eV and no search for lower electronic states. Each crystal's potential comes from a bulk run of its own. The plane waves fade out smoothly around 330 eV in r²SCAN, 300 eV in PBEsol and 570 eV in LAK. The conductance per area, G, is averaged over the electrons' energies at 300 K, with the atoms at rest, and is summed over 181 inequivalent k-points in r²SCAN, which the program refined. With G₁ and G₂ the perfect crystals' ballistic conductances, the specific resistance is 1/G − (1/G₁ + 1/G₂)/2, a formula that takes the arriving electrons' directions to be randomised. 1 fΩ m² is 10⁻¹⁵ Ω m². In r²SCAN, PBEsol and LAK we left out the program's second self-consistent run, at 300 K and on refined k-points.", "structure_found_by": "The clean boundary is flat, ordered and at 0 K. 3,032 trials on interatomic potentials, ranked by the learned potential PET-MAD, proposed its forms. r²SCAN relaxed the best in a periodic bicrystal, whose boundaries are about 13 Å apart, and this is the lowest that ended soundly, or the simplest that ties with it. It was then set between two perfect crystals at r²SCAN's lattice, which were held at the offset of that bicrystal's grains, and r²SCAN relaxed the 25 Å between them again, in a slab with about 7 Å or more of each.", "tests": "On 15 ordered grain boundaries in 11 conductors, 25 Å of each crystal in the slab changed the resistance by at most 0.5%. Relaxing a region about 10 Å thicker around each of those boundaries changed its resistance by at most 2%. As a second code, SIESTA with TBtrans repeated 200 of our smaller ordered boundaries in PBEsol, on the same structures and by the same formula. Of those, 95 had a guest, and 183 were drawn at random. It gave no result on 2 more. Our DFT code's whole resistance differed from SIESTA's by a median 1.3%, and by at most 20%.", "lab_check": "This method missed its lab check. As a share of what measured polycrystals show for each boundary crossed, which is itself uncertain by up to twofold, the median resistance of clean coincidence boundaries was about 90% in Al, 20% in Cu and 20% in Ni. Against less certain measurements it was about 50% in Au and 80% in Mo. Aluminium's coherent twin resisted 9 times as much as in its one measurement, in each of two programs. Earlier studies by this method missed too, as real boundaries in bulk metals resisted more than the calculated ones.", "doubts": ["Some of these results are doubtful; see the notes after them."], "results": {"r²SCAN": {"specific_resistance_fOhm_m2": 0.504, "conductance_per_fOhm_m2": 0.9644, "perfect_crystal's_ballistic_conductance_per_fOhm_m2": 1.88, "percent_of_channels_reflected": 48.6, "program's_estimate_of_the_k_sum's_error_in_the_conductance_percent": 0.7}, "PBEsol": {"specific_resistance_fOhm_m2": 0.488, "conductance_per_fOhm_m2": 0.9855, "perfect_crystal's_ballistic_conductance_per_fOhm_m2": 1.9, "percent_of_channels_reflected": 48.0, "program's_estimate_of_the_k_sum's_error_in_the_conductance_percent": 0.7}, "LAK": {"specific_resistance_fOhm_m2": 0.527, "conductance_per_fOhm_m2": 0.9359, "perfect_crystal's_ballistic_conductance_per_fOhm_m2": 1.85, "percent_of_channels_reflected": 49.3, "program's_estimate_of_the_k_sum's_error_in_the_conductance_percent": 0.8}}, "range_across_methods_as_percent_of_their_mean": 7.8, "resistivity_that_one_such_boundary_across_a_line_every_10_nm_would_add_uOhm_cm": {"r²SCAN": 5.04, "PBEsol": 4.88, "LAK": 5.27}, "copper_calculated_likewise": {"boundary": "Σ5 (210)[001] symmetric tilt boundary", "specific_resistance_fOhm_m2": {"r²SCAN": 0.142, "PBEsol": 0.14, "LAK": 0.146}, "this_boundary's_over_that": {"r²SCAN": 3.5, "PBEsol": 3.5, "LAK": 3.6}}, "the_boundary": {"about": "In r²SCAN, for the clean boundary in the periodic bicrystal. A bond joins atoms within 3.99 Å. An atom is disturbed if its neighbours lie, as a root mean square, over a tenth of the shortest bond from their places in either grain. The grains are distorted even in their middles, so the bicrystal's two boundaries interact. ", "lattice_constants_A": [3.303, 3.303, 3.303], "energy_J_m2": 0.798, "excess_volume_A3_per_A2": 0.06, "repeat's_area_A2": 58.3, "the_boundary's_plane_is": "no mirror or glide plane", "disturbed_atoms_per_nm2": 24.0, "net_bonds_missing_per_nm2": 0.0, "shortest_distances_A": {"bicrystal": {"Nb–Nb": 2.51}, "bulk": {"Nb–Nb": 2.86}}}, "its_electrons": {"method": "r²SCAN", "percent_reflected_at_0.15_eV_below_the_Fermi_level_at_it_and_0.15_eV_above": [51, 49, 48], "least_and_most_Bader_charge_e": {"between_the_crystals": {"Nb": [-0.2, 0.15]}, "in_the_lower_crystal": {"Nb": 0.0}}}, "structure": {"repeat_in_the_plane_A": [[4.6718, 0.0, 0.0], [2.3359, 12.4702, 0.0]], "lower_crystal": {"fills_the_heights_below_A": 0.713, "vectors_A": [[-4.6718, 0.0, 0.0], [2.3359, -12.4702, 0.0], [0.0, 2.8441, 0.3094]], "atoms_A": [["Nb", 4.672, 10.774, 6.746]]}, "atoms_between_A": [["Nb", 4.672, 6.607, 0.855], ["Nb", 4.672, 9.438, 1.18], ["Nb", 4.672, 12.285, 1.488], ["Nb", 2.336, 2.67, 1.785], ["Nb", 2.336, 5.522, 2.088], ["Nb", 2.336, 8.364, 2.422], ["Nb", 2.336, 11.201, 2.744], ["Nb", 4.672, 1.582, 3.031], ["Nb", 4.672, 4.431, 3.33], ["Nb", 4.672, 7.258, 3.654], ["Nb", 4.672, 10.085, 3.982], ["Nb", 2.336, 0.484, 4.283], ["Nb", 2.336, 3.36, 4.57], ["Nb", 2.336, 6.182, 4.889], ["Nb", 2.336, 8.983, 5.226], ["Nb", 2.336, 11.828, 5.513], ["Nb", 4.672, 2.256, 5.778], ["Nb", 4.672, 5.133, 6.125], ["Nb", 4.672, 7.903, 6.491], ["Nb", 4.672, 10.702, 6.746], ["Nb", 2.336, 1.124, 7.005], ["Nb", 2.336, 4.065, 7.352], ["Nb", 2.336, 6.832, 7.765], ["Nb", 2.336, 9.607, 8.015], ["Nb", 0.0, -0.023, 8.24], ["Nb", 4.672, 2.917, 8.454], ["Nb", 4.672, 5.82, 9.029], ["Nb", 4.672, 8.522, 9.369], ["Nb", 4.672, 11.308, 9.48], ["Nb", 2.336, 1.756, 9.68], ["Nb", 2.336, 4.792, 10.253], ["Nb", 2.336, 7.519, 10.687], ["Nb", 2.336, 10.247, 10.804], ["Nb", 4.672, 0.584, 10.926], ["Nb", 4.672, 3.432, 10.973], ["Nb", 4.672, 6.566, 11.968], ["Nb", 4.672, 9.274, 12.169], ["Nb", 4.672, 12.016, 12.195], ["Nb", 2.336, 2.464, 12.309], ["Nb", 4.672, 4.246, 13.355], ["Nb", 4.672, 1.397, 13.575], ["Nb", 2.336, 11.11, 13.588], ["Nb", 2.336, 8.428, 13.607], ["Nb", 2.336, 5.75, 13.921], ["Nb", 2.336, 2.919, 14.898], ["Nb", 2.336, 0.067, 14.961], ["Nb", 4.672, 9.781, 15.035], ["Nb", 4.672, 6.974, 15.117], ["Nb", 4.672, 4.119, 15.939], ["Nb", 4.672, 1.161, 16.275], ["Nb", 2.336, 10.762, 16.412], ["Nb", 2.336, 7.995, 16.531], ["Nb", 2.336, 5.278, 16.981], ["Nb", 2.336, 2.316, 17.479], ["Nb", 4.672, 11.85, 17.68], ["Nb", 4.672, 9.046, 17.846], ["Nb", 4.672, 6.338, 18.187], ["Nb", 4.672, 3.489, 18.64], ["Nb", 4.672, 0.535, 18.909], ["Nb", 2.336, 10.131, 19.14], ["Nb", 2.336, 7.37, 19.433], ["Nb", 2.336, 4.599, 19.822], ["Nb", 2.336, 1.704, 20.125], ["Nb", 4.672, 11.273, 20.411], ["Nb", 4.672, 8.445, 20.697], ["Nb", 4.672, 5.654, 21.07], ["Nb", 4.672, 2.814, 21.371], ["Nb", 2.336, 12.407, 21.636], ["Nb", 2.336, 9.551, 21.936], ["Nb", 2.336, 6.733, 22.295], ["Nb", 2.336, 3.896, 22.597], ["Nb", 2.336, 1.033, 22.871], ["Nb", 4.672, 10.652, 23.172], ["Nb", 4.672, 7.821, 23.515], ["Nb", 4.672, 4.979, 23.845], ["Nb", 4.672, 2.127, 24.13], ["Nb", 2.336, 11.752, 24.418], ["Nb", 2.336, 8.913, 24.756], ["Nb", 2.336, 6.057, 25.091], ["Nb", 2.336, 3.194, 25.379], ["Nb", 2.336, 0.363, 25.676]], "upper_crystal": {"fills_the_heights_above_A": 25.833, "vectors_A": [[4.6718, 0.0, 0.0], [-2.3359, 12.4702, 0.0], [0.0, -2.8441, 0.3094]], "atoms_A": [["Nb", 2.336, 1.696, 20.109]]}}, "notes_on_the_results": {"doubts": ["In the transmission's longer slab r²SCAN leaves a force of 0.11 eV/Å on a relaxed atom."]}, "run_times": ["r²SCAN relaxation between two leads, in our DFT code (127 atoms): 18 s on one H100.", "r²SCAN transmission in our DFT code (177 atoms): 162 s on one H100.", "PBEsol transmission in our DFT code (177 atoms): 168 s on one H100.", "LAK transmission in our DFT code (177 atoms): 258 s on one H100."]}